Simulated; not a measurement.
{"formula": "Rb2AgVS4", "space_group": "Fddd", "property": "quasiparticle band gap", "method": {"name": "G₀W₀ from r²SCAN, without phonons or spin–orbit coupling, but for the values that name the coupling", "program": "dft", "known_error": "In our tests on nine chalcogenides, nitrides and silicides of early transition metals, G₀W₀ from r²SCAN missed the measured gap by 0.15 eV on average, and was usually too wide."}, "notes": ["For the gap with spin–orbit coupling, each band edge is moved as the coupling moves it in r²SCAN.", "Excitons absorb light below this gap: by some tens of meV in a covalent semiconductor, by up to several tenths of an eV in an oxide, and by 1 to 4 eV where molecular ions or separate groups, such as NO₂⁻ or VO₄³⁻, hold them.", "The DFT code gives the quasiparticle levels, and our own scripts extrapolate them in plane waves and k-points and interpolate them onto a denser mesh of k-points.", "Coordinates of k are in the reciprocal axes of the conventional cell."], "values": {"band_gap_eV": 2.8, "gap_type": "indirect", "valence_top_at": "near k = (0.51, 0, 0.06)", "conduction_bottom_at": "Γ", "least_direct_gap_eV": 2.89, "least_direct_gap_at": "near k = (0.49, 0, 0.01)", "numerical_error_eV": 0.08, "quasiparticle_weight_at_valence_top": 0.74, "quasiparticle_weight_at_conduction_bottom": 0.7, "gap_between_the_same_states_in_r²SCAN_eV": 1.58, "gap_between_the_same_states_with_bare_exchange_eV": 10.9, "band_gap_with_spin_orbit_eV": 2.8, "valence_top_with_spin_orbit_at": "near k = (0.5, 0, 0)", "least_direct_gap_with_spin_orbit_eV": 2.89}, "structure": {"origin_choice": 2, "cell": {"a": 5.784, "b": 13.261, "c": 22.892}, "sites": [["Rb", "16g", 0.125, 0.125, 0.4439], ["Ag", "8a", 0.125, 0.125, 0.125], ["V", "8b", 0.125, 0.125, 0.625], ["S", "32h", 0.0796, 0.2773, 0.9309]], "relaxed_in": "r²SCAN+rVV10", "starting_structure": "a measured one from the Crystallography Open Database"}, "ground_state": {"method": "r²SCAN+rVV10", "program": "dft", "energy_above_hull_meV_per_atom": 0, "band_gap_eV": 1.57, "magnetic_order": "none"}, "notes_on_the_results": {"notes": ["G₀W₀ starts from r²SCAN without rVV10, whose gap on this structure is 1.58 eV.", "On 15 k-points, with the screening and the empty bands cut off at 100 eV, G₀W₀'s gap is an unconverged 3.10 eV. Extrapolating the mesh, from 9 and 15 points, changes that by −0.03 eV. Extrapolating the basis, by runs with harder PAW files and cutoffs of up to 260 eV on a coarser mesh, and by a remainder that is fitted to higher cutoffs in small cells, changes it by −0.28 eV. An edge lies between the mesh's points, where the correction is interpolated. The numerical error is about ±0.08 eV, mostly from the basis.", "Spin–orbit coupling changes r²SCAN's gap by under 0.02 eV."]}, "run_times": {"this_property": ["G₀W₀@r²SCAN quasiparticle energies with their ground state, 3 runs (16 atoms): from 23 s (3 k-points, 1,071 bands, 100 eV screening cutoff) to 44 s (9 k-points, 1,071 bands, 100 eV screening cutoff) on 4 vCPUs (AMD EPYC), summing to 1.8 min.", "G₀W₀@r²SCAN quasiparticle energies with their ground state, 2 runs (16 atoms): 21 s (15 k-points, 1,071 bands, 100 eV screening cutoff) and 44 s (3 k-points, 2,187 bands, 165 eV screening cutoff) on 16 vCPUs.", "G₀W₀@r²SCAN quasiparticle energies with their ground state (16 atoms, 3 k-points, 4,253 bands, 260 eV screening cutoff): 84 s on 60 vCPUs (AMD EPYC).", "r²SCAN+rVV10 single point with band energies, 2 runs (16 atoms, 20 k-points): 8 s (bands at 2 k-points) and 13 s (bands at 5 k-points) on 4 vCPUs (AMD EPYC).", "r²SCAN single point, 2 runs (16 atoms): 10 s (20 k-points) and 21 s (120 k-points) on 4 vCPUs (AMD EPYC).", "r²SCAN single point with band energies, 2 runs (16 atoms, 20 k-points): 20 s (bands at 30 k-points) and 21 s (bands at 43 k-points) on 16 vCPUs (Intel Xeon).", "r²SCAN single point with band energies, 2 runs (16 atoms, 20 k-points): 11 s (bands at 1 k-point) and 16 s (bands at 16 k-points) on 4 vCPUs (AMD EPYC).", "r²SCAN+SOC single point with band energies (16 atoms, 20 k-points, with a search for the band edges over many further k-points): 46 s on 16 vCPUs (Intel Xeon).", "Together these used 2.3 vCPU-hours."]}}